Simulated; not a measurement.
{"formula": "K2SiO2(NH2)2", "space_group": "P2_1/c", "property": "spin–orbit splittings at the band edges", "method": {"name": "r²SCAN with spin–orbit coupling", "program": "dft", "known_error": "In our tests on 11 semiconductors with no atom heavier than tellurium, r²SCAN's split-off energies were typically 5% under the measured ones (in Carrier and Wei, arXiv:cond-mat/0403409), while its gaps are usually too narrow, and its spin splittings have had only one test against measurement (Sakano et al., arXiv:1205.3005)."}, "notes": ["The bands, and so the gap, were made self-consistent with spin–orbit coupling, with no atom moved.", "The crystal has an inversion, which with time reversal keeps every level twofold, so no band's spins are split.", "Coordinates of k are in the reciprocal axes of the conventional cell.", "The remaining notes are on the crystal's structure and ground state.", "The gap in r²SCAN is typically 20 to 30% too narrow, by our tests."], "structure": {"cell": {"a": 6.621, "b": 9.942, "c": 7.582, "beta": 90.99}, "sites": [["K", "4e", 0.1523, 0.0647, 0.3403], ["K", "4e", 0.163, 0.6941, 0.5241], ["Si", "4e", 0.2885, 0.0768, 0.7543], ["O", "4e", 0.1016, 0.1661, 0.6816], ["O", "4e", 0.2803, 0.5792, 0.2001], ["N", "4e", 0.2857, 0.0951, 0.9863], ["N", "4e", 0.4734, 0.6384, 0.813], ["H", "4e", 0.246, 0.1878, 0.0327], ["H", "4e", 0.4124, 0.0687, 0.0552], ["H", "4e", 0.4449, 0.6219, 0.9432], ["H", "4e", 0.4483, 0.7378, 0.7872]], "relaxed_in": "r²SCAN", "starting_structure": "a calculated one from the Materials Project"}, "values": {"r²SCAN_gap_without_the_coupling_eV": 4.67, "r²SCAN_gap_with_the_coupling_eV": 4.67, "valence_top_at": "near k = (0.25, 0, 0.25)", "conduction_bottom_at": "Γ", "valence_spin_splitting_meV": 0, "valence_spin_splitting_coefficient_α_eV_Å": 0, "conduction_spin_splitting_meV": 0, "conduction_spin_splitting_coefficient_α_eV_Å": 0}, "ground_state": {"method": "r²SCAN", "program": "dft", "energy_above_hull_meV_per_atom": 0, "magnetic_order": "none"}, "notes_on_the_results": {"notes": ["Without the coupling, neither edge is a threefold level that lies clear of the other bands, so no split-off energy is given."]}, "run_times": {"this_property": ["r²SCAN+SOC single point with band energies (44 atoms, 24 k-points, with a search for the band edges over many further k-points): 26 s on 16 vCPUs (AMD EPYC)."]}}